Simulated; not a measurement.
{"formula": "La2MgSi2", "space_group": "P4/mbm", "property": "Bader charges", "method": {"name": "r²SCAN, with Bader's analysis of the density", "program": "our DFT code", "known_error": "In our tests on over 100 crystals, our DFT code's and VASP's mean charges of an element differed by 0.01 e in the median, and by about 0.3 e at most, in perchlorates, where our DFT code's match a calculation with all the electrons."}, "notes": ["A Bader charge is not an oxidation state: in a salt it's usually smaller, and in an alloy it also counts how the atoms share the space.", "Our own script averages the atoms' charges, and gives any maximum of the density on a bond between two like atoms of a non-metal or metalloid to those atoms.", "Electrons between the atoms, as in an electride, count as an atom's unless the density has a maximum there."], "structure": {"cell": {"a": 7.533, "c": 4.499}, "sites": [["La", "4g", 0.1802, 0.6802, 0], ["Mg", "2b", 0, 0, 0.5], ["Si", "4h", 0.3874, 0.8874, 0.5]], "relaxed_in": "r²SCAN", "starting_structure": "a calculated one from the Materials Project"}, "values": {"mean_charges_e": {"La": 1.29, "Mg": 0.84, "Si": -1.71}, "mean_basin_volumes_Å3": {"La": 24.8, "Mg": 15.4, "Si": 31.3}}, "ground_state": {"method": "r²SCAN", "program": "our DFT code", "energy_above_hull_meV_per_atom": 0, "magnetic_order": "none"}, "run_times": {"this_property": ["Our DFT code, r²SCAN single point with Bader charges (10 atoms, 350 k-points): 25 s on 4 vCPUs (AMD EPYC)."]}}